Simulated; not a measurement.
{"formula": "YRu2RhB2", "space_group": "Cmmm", "property": "electric field gradients and quadrupole couplings", "method": {"name": "r²SCAN", "program": "dft", "known_error": "In our tests on 74 crystals, 83 quadrupole couplings of various elements lay typically 10% from the measured ones, and within 25% four times in five, though small ones can be far off."}, "notes": ["The gradients are for atoms at rest. Vzz is the tensor's principal value of largest size. A coupling is the size of eQVzz/h, for the isotope's tabulated quadrupole moment Q (Stone, IAEA, INDC(NDS)-0833, 2021)."], "caution": "Some of these results are doubtful; see the notes after them.", "structure": {"cell": {"a": 5.544, "b": 9.396, "c": 3.009}, "sites": [["Y", "2a", 0, 0, 0], ["Ru", "4f", 0.25, 0.25, 0.5], ["Rh", "2c", 0.5, 0, 0.5], ["B", "4i", 0, 0.3266, 0]], "relaxed_in": "r²SCAN", "starting_structure": "a calculated one, made by putting other elements into a structure from the Materials Project or the Crystallography Open Database and relaxing it with the learned potential PET-OMat"}, "values": {"sites": {"Y": {"Vzz_1e21_V_per_m2": 12.1, "asymmetry": 0.4}, "Ru": {"Vzz_1e21_V_per_m2": 5.28, "asymmetry": 0.85, "isotope": "101Ru", "quadrupole_coupling_size_MHz": 58.8, "highest_NQR_line_MHz": 15.9}, "Rh": {"Vzz_1e21_V_per_m2": -7.18, "asymmetry": 0.79}, "B": {"Vzz_1e21_V_per_m2": 0.35, "asymmetry": 0.14, "Vzz_axis": "along b", "isotope": "11B", "quadrupole_coupling_size_MHz": 0.34, "highest_NQR_line_MHz": 0.171}}}, "ground_state": {"method": "r²SCAN", "program": "dft", "energy_above_hull_meV_per_atom": 4, "magnetic_order": "none"}, "notes_on_the_results": {"notes": ["By Löwdin's projections, B's p orbital along the axis of Vzz holds 0.83 electrons, and the two across it 0.85 each on average. These counts move charge from anions to cations, so they compare only between sites with like neighbours, and to about 0.03 electron. In our tests an imbalance of under 0.2 electron followed the gradient poorly.", "At Y, Ru and Rh, a coarser mesh of k-points may change the gradient by up to a quarter, or by 0.04 × 10²¹ V/m² where it is small.", "Where the asymmetry is near 1, Vzz's sign and axis say little."]}, "run_times": {"this_property": ["r²SCAN single point with electric field gradients (6 atoms, 4,860 k-points): 14 s on 16 vCPUs (AMD EPYC).", "r²SCAN single point with electric field gradients (6 atoms, 2,496 k-points): 21 s on 4 vCPUs (AMD EPYC).", "r²SCAN single point (6 atoms, 1,152 k-points): 18 s on 4 vCPUs (AMD EPYC).", "Together these used 6.3 vCPU-minutes."]}}